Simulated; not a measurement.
{"formula": "RuZn3", "space_group": "I4/mmm", "property": "magnetocrystalline anisotropy and orbital moments", "method": {"name": "r²SCAN with spin–orbit coupling, in the projected form, by second variation, summed by tetrahedra", "program": "dft", "known_error": "On 20 ferromagnetic metals in our tests, given their measured structures and orders, it had the measured easy direction for 16 and the anisotropy constant within a factor of two for 10, but another order can reverse its sign. r²SCAN has no unique form for spins that can tilt. On 60 random magnets with small cells, in the DFT code but with smearing, older PAW data and coarser k-meshes, the spin–orbit part in its multicollinear form, which we trust less, differed from the projected form's by a median of 21%, and had the other sign for 6. In the projected form, second variation came within 10% of self-consistent runs for 56 of the 58 of those that had both."}, "notes": ["The anisotropy is for 0 K, and includes the dipolar energy. We haven't tested the orbital moments against measurements.", "The remaining notes are on the crystal's structure and ground state.", "r²SCAN can give a metal moments that are too large, or that the real one lacks, and can choose the wrong order."], "caution": "The crystal's structure or ground state is in some doubt; see the notes after the results.", "values": {"anisotropy_constant_MJ_per_m3": -0.15, "anisotropy_energy_meV_per_magnetic_atom": -0.051, "easy_plane_at_right_angles_to": "c", "direction_is_clear_of_the_k_point_error": true, "orbital_moments_μB": {"spins along c": {"Ru": 0.041}, "spins along a": {"Ru": 0.031}}}, "structure": {"cell": {"a": 3.714, "c": 15.666}, "sites": [["Ru", "4e", 0, 0, 0.1191], ["Zn", "4c", 0, 0.5, 0], ["Zn", "4d", 0, 0.5, 0.25], ["Zn", "4e", 0, 0, 0.3713]], "relaxed_in": "r²SCAN", "starting_structure": "a measured one from the Crystallography Open Database"}, "ground_state": {"method": "r²SCAN", "program": "dft", "energy_above_hull_meV_per_atom": 0, "magnetic_order": "antiferromagnetic"}, "notes_on_the_results": {"notes": ["In the calculated order, spins are parallel out to 3.71 Å, and opposed in all of the Ru–Ru pairs at 3.73 Å and in all at 4.87 Å. The real crystal's pattern can be another.", "Spin–orbit coupling is added to the collinear state by second variation. In r²SCAN the spin moments within atomic spheres are Ru ±0.72 μB.", "The spins lie in the plane at right angles to c. Along c they cost 0.051 meV per magnetic atom more, so K = −0.152 MJ/m³, to within about 0.014 from the k-points and how they are summed.", "In meV per magnetic atom, the energy along a less that along c is made of −0.050 from spin–orbit coupling in second variation with smearing, +0.003 from removing the smearing and −0.005 from the dipolar fields between the atoms (without a sample's shape). Half the change in each element's spin–orbit energy is Ru −0.054, Zn +0.008. That splits what two elements cause together equally between them, and would add up to the first part if second order were exact.", "Orbital moments are means over a site's atoms, projected on orthogonalised (Löwdin) atomic orbitals, in second variation, and positive where parallel to the atom's spin.", "The dipolar part is summed over the spin density of the run without spin–orbit coupling. It leaves out each atom's field on itself, taking an atom to be all the points that lie nearest to it.", "In its projected form, r²SCAN sees the spin density only along the direction that is being tested, so a tilt of the spins away from that direction has no exchange field.", "The finest k-mesh has 4,096 points. The directions' energies are summed on it by tetrahedra, which have no smearing but converge more slowly with the k-mesh. The density, the spin and orbital moments and the elements' shares have a Gaussian smearing of 0.1 eV. The PAW data and the cutoff, of 495 eV, are the defaults of the DFT code.", "The remaining notes are on the crystal's structure and ground state.", "Learned potentials relaxed some other structures of this formula and put them higher, and DFT didn't calculate them, so one may still be lower.", "The ground state leaves out spin–orbit coupling, which is strong on Ru, and can change or remove the moments, and with them the order and any gap."]}, "run_times": {"this_property": ["r²SCAN single point (8 atoms, 512 k-points, spin-polarised): 22 s on 4 vCPUs (Intel Xeon).", "NumPy and SciPy, dipolar sum over the spin density: 3 s on 4 vCPUs (Intel Xeon).", "r²SCAN single point with force-theorem magnetic anisotropy, continued from the converged state, 2 runs (8 atoms, 512 k-points, spin-polarised): 75 s and 4.0 min (4,096-point k-mesh for the non-self-consistent bands) on 4 vCPUs (Intel Xeon).", "Together these used 23 vCPU-minutes."]}}